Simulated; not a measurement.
{"formula": "Rh2AuBi2", "space_group": "P4/mbm", "property": "relaxed structure and formation energy", "method": {"name": "r²SCAN", "program": "dft", "known_error": "On compounds other than oxides and halides in our tests, it missed measured formation enthalpies by 0.06 eV per atom and volumes by 1.6% on average. Its competing phases and elements may have used any of our builds. Put on one zero, their energies agreed within 0.13 meV per atom in nine of ten, but about one magnetic run in fifty ended in another state."}, "notes": ["A learned potential took the relaxation's first steps, and DFT finished it. No distortion of lower symmetry was looked for, except any that an order of spins or orbitals brings, so the crystal may be unstable against one.", "The values with spin–orbit coupling rest on a further run, with no atom moved. All the others leave it out. In our tests on four compounds of Pb, formation energies lay 0.12 eV per atom below measured enthalpies on average without the coupling, and 0.03 below with it.", "The hull is built from a list of measured and predicted phases of these elements, in the same method. Most of those were relaxed by a learned potential and then loosely by DFT, which in a few left the potential's cell as it was.", "In our tests the cohesive energies of 22 transition metals missed by 0.4 eV per atom on average, and a compound carries its elements' errors in proportion.", "Without spin–orbit coupling, which lowers free atoms of Tl, Pb, Bi and Po, the cohesive energy is too high.", "The states at the Fermi level are averaged over about 0.1 eV.", "The formation energy is relative to fcc Rh, fcc Au and rhombohedral Bi.", "Our list of phases has no other structure of this formula, so none was compared."], "structure": {"cell": {"a": 7.391, "c": 3.627}, "sites": [["Rh", "4g", 0.1401, 0.6401, 0], ["Au", "2a", 0, 0, 0], ["Bi", "4h", 0.3403, 0.8403, 0.5]], "relaxed_in": "r²SCAN", "before_relaxation": {"source": "a calculated one from the Alexandria database", "space_group": "P4/mbm", "cell": {"a": 7.457, "c": 3.654}, "sites": [["Rh", "4g", 0.1395, 0.6395, 0], ["Au", "2a", 0, 0, 0], ["Bi", "4h", 0.3397, 0.8397, 0.5]]}}, "values": {"formation_energy_eV_per_atom": 0.003, "energy_above_hull_meV_per_atom": 157, "cohesive_energy_eV_per_atom": 3.77, "band_gap_eV": 0.0, "states_at_fermi_level_per_eV_per_atom": 0.59, "unenhanced_sommerfeld_coefficient_mJ_per_K2_per_mol_of_atoms": 1.38, "density_g_per_cm3": 13.76, "volume_Å3_per_atom": 19.81, "magnetic_order": "none", "formation_energy_with_spin_orbit_eV_per_atom": 0.082, "band_gap_with_spin_orbit_eV": 0.0, "states_at_fermi_level_with_spin_orbit_per_eV_per_atom": 0.61, "dimensions_of_bonding": 3, "is_polar": false, "nearest_neighbours_Å": {"Rh–Bi": 2.77, "Rh–Au": 2.85}, "neighbours": {"Rh": "6 Bi (2 at 2.77 and 4 at 2.87 Å), 2 Au at 2.85 Å and 1 Rh at 2.93 Å", "Au": "4 Rh at 2.85 Å and 8 Bi at 3.32 Å", "Bi": "6 Rh (2 at 2.77 and 4 at 2.87 Å), 4 Au at 3.32 Å and 1 Bi at 3.34 Å"}, "shortest_distances_of_other_pairs_Å": {"Au–Au": 3.63}, "lowest_mixture_of_other_formulas": [{"formula": "RhBi", "space_group": "P6_3/mmc", "share_of_atoms": 0.8, "formation_energy_eV_per_atom": -0.192, "structure_is_from": "the Materials Project"}, {"formula": "Au", "share_of_atoms": 0.2}], "energy_above_that_mixture_meV_per_atom": 157}, "notes_on_the_results": {"notes": ["No lower state came from starting with parallel or opposed spins."]}, "run_times": {"relaxation_and_ground_state": ["The learned potential PET-MAD, first guess at the structure, which DFT may not use (10 atoms): 15 s on 4 vCPUs (AMD EPYC).", "r²SCAN single point, 9 runs (10 atoms): from 9 s (160 k-points, light settings) to 39 s (160 k-points, spin-polarised, light settings) on 4 vCPUs (Intel Xeon), summing to 3.0 min.", "r²SCAN single point, 3 runs (20 atoms, 96 k-points, spin-polarised, light settings): 20 to 39 s each on 16 vCPUs (Intel Xeon), summing to 96 s.", "r²SCAN relaxation (10 atoms, 180 k-points, 5 steps): 22 s on 4 vCPUs (Intel Xeon).", "r²SCAN single point with band energies (10 atoms, 216 k-points, bands at 138 k-points): 16 s on 16 vCPUs (Intel Xeon).", "r²SCAN single point with density of states (10 atoms, 108 k-points, 864-point k-mesh for the density of states): 34 s on 4 vCPUs (Intel Xeon).", "r²SCAN+SOC single point with density of states (10 atoms, 108 k-points, 864-point k-mesh for the density of states): 31 s on 16 vCPUs (Intel Xeon).", "Together these used 55 vCPU-minutes."]}}